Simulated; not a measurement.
{"formula": "Na3OCl", "space_group": "Pm-3m", "property": "point defect", "of": {"defect": "Na vacancy"}, "method": {"name": "r²SCAN supercell at one k-point, searched from several starting structures in PBEsol, corrected for its size, and set against HSE06's band edges", "program": "VASP 6.6.1, with our DFT code for the band edges and the permittivity, and pydefect 0.10.1 for the correction"}, "notes": ["Charges from +1 to −1 were calculated, in a supercell of 50 atoms whose images lie 10.0 Å apart. There, at one mean-value k-point, away from Γ, VASP relaxed six defect structures with PBEsol, and then, with r²SCAN, the best at each charge that the defect held. A relaxation stops, often at its first step in the second functional, once it is predicted to gain under 4 meV more in the first or 8 meV in the second, and that gain is counted. One that runs out of steps may have up to 50 meV left. The size correction (after Kumagai and Oba) uses a static permittivity of 14.5.", "The remaining notes are on the crystal's structure and ground state.", "The gap in r²SCAN is typically 20 to 30% too narrow, by our tests."], "caution": "Some of these results are doubtful; see the notes after them.", "values": {"stable_charges": null, "transition_levels": null, "formation_energy_with_fermi_level_at_valence_band_top_eV": null, "formation_energy_with_fermi_level_in_mid_gap_eV": null}, "structure": {"cell": {"a": 4.466}, "sites": [["Na", "3c", 0, 0.5, 0.5], ["O", "1b", 0.5, 0.5, 0.5], ["Cl", "1a", 0, 0, 0]], "relaxed_in": "r²SCAN", "starting_structure": "a measured one from the Crystallography Open Database"}, "ground_state": {"method": "r²SCAN", "program": "our DFT code", "energy_above_hull_meV_per_atom": 7, "magnetic_order": "none"}, "notes_on_the_results": {"notes": ["The band edges are HSE06's, by our DFT code, 3.6 eV apart. Aligned by the mean electrostatic potential, HSE06's valence-band top lies 0.78 eV below r²SCAN's, and its conduction-band bottom 0.09 eV above r²SCAN's, whose gap is 2.71 eV with the supercell's settings. Unless it is said below, a deep level stays put while those edges move, so its depth changes by that edge's shift.", "The defect's levels aren't settled, since at a charge of +1 the whole cell rearranged. Started from the same rearrangement, the perfect supercell gains nothing that matters in PBEsol, so the rearrangement is the defect's own, and reaches too far for this cell.", "The study goes on without counting those runs of the defect, so none of the numbers below is settled. That leaves no calculated state at a charge of +1, though one there may be stable. It may lie far lower, so any formation energy below may be far too high, and any charge beyond those that were calculated is a guess. As the Fermi level rises through the gap, the defect's charge goes from 0 to −1. (0/−1) lies 1.78 eV above the valence-band top and 1.80 eV below the conduction-band bottom: its hole traps itself on a single O (one with 5 Na neighbours). That comes from the closed shell's own orbital, counted from the band edge, which avoids the self-interaction that spreads such a carrier. This level moves with that edge, so HSE06's shift is no part of its depth. A missing state could only deepen the acceptor level.", "At a charge of −1, its 2 nearest O (at first 2.23 Å away) move about 0.1 Å outwards. At a charge of 0 the defect has the trapped hole. 92% of its orbital is on one O. The O's 5 bonds to Na, of 2.18 to 2.22 Å, lengthen by 0.09 Å. Farther out, four Cl at 3.85 to 3.94 Å move most, by 0.26 to 0.33 Å inwards.", "Formation energy, not settled: 0.68 eV with the Fermi level in mid-gap (0.69 eV at the valence-band top and −1.11 eV at the conduction-band bottom), under the conditions of growth that favour the defect most, with a chemical potential, counted from the element at 0 K, of −1.48 eV for Na, in equilibrium with O₂ gas at 1000 K and 1 bar and solid Na₂O from the Materials Project. Under the conditions that favour it least, it costs 1.48 eV more. Where the energy is below zero, the defect would form until it had moved the Fermi level. These energies put the crystal 7 meV per atom above its competing phases of other formulas, which is within the functional's error, so it is taken as level with them, which narrows the chemical potentials' range or fixes them.", "At a charge of 0 the defect can capture an electron from the conduction-band bottom, which frees 1.80 eV. Its luminescence isn't settled, since its levels aren't, so these numbers are only for information. The atoms then move, by 4.8 amu^½ Å in mass-weighted distance, and give 0.98 eV to phonons, so the emission peaks at 0.82 eV. Of that relaxation, 0.54 eV is the correction for the cell's size, mostly for the ions' polarisation beyond it. The motion and its forces are only those within the cell. By the forces that set off that motion, the phonons' mean energy is 30 meV, and so the Huang–Rhys factor is 33. That makes the band 0.40 eV wide at half its height in the cold, and 0.56 eV at 300 K. The two states' parabolas cross 0.17 eV up, which is the classical barrier to capture without light. Any error in HSE06's gap passes into these energies.", "At a charge of +1 at least one starting structure didn't settle, or rearranged the whole cell, and is left out.", "These further numbers aren't settled. A state at a charge of +1 isn't counted, since the whole cell rearranged. If it is counted, then by r²SCAN's own states, at +1, 0 and −1, without the trapped one, (+1/0) lies 0.22 eV above the valence-band top.", "Another form of this crystal is 3 meV per atom lower, so this one may be unstable to a distortion that this supercell can't hold."], "on_the_method": {"known_error": "This sort of defect wasn't checked systematically, but donors' levels deeper than 0.1 eV were 0.4 eV from measured ones on average, and anion vacancies' 0.6 eV; formation energies were 0.5 eV off for Schottky and Frenkel pairs, nearly all in halides, and a like calculation of neutral oxygen vacancies was 0.8 eV off."}}, "run_times": {"this_property": ["Our DFT code, r²SCAN single point, 2 runs (5 atoms): 3 s (500 k-points) and 4 s (5×5×5 k-mesh) on 4 vCPUs (Intel Xeon).", "Our DFT code, HSE06 single point with band energies (5 atoms, 5×5×5 k-mesh, bands at 2 k-points): 6 s on 16 vCPUs (AMD EPYC).", "Our DFT code, r²SCAN single point with band energies (5 atoms, 256 k-points, bands at 4 k-points): 5 s on 4 vCPUs (Intel Xeon).", "Our DFT code, r²SCAN DFPT Γ-point phonons, permittivity and Born charges with their ground state (5 atoms, 256 k-points, further k-points of its own for the field's response): 31 s on 4 vCPUs (AMD EPYC).", "pydefect, finite-size charge corrections, 11 runs: 2 to 5 s each on 4 vCPUs, summing to 34 s.", "Its runs, timed or not, include those on the perfect crystal, and any on an element, but not those behind its hull of competing phases."]}}